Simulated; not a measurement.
{"formula": "RhSbS3", "space_group": "Pnma", "property": "point defect", "of": {"defect": "Te on Sb's site"}, "method": {"name": "HSE06 supercell at one k-point, with the atoms held where r²SCAN left them after a search in PBEsol, and corrected for its size", "program": "VASP 6.6.1, with our DFT code for the band gap and the permittivities, our DFT code for the step to the valence-band top, and pydefect 0.10.1 for the correction", "known_error": "Twenty donors' levels were 0.13 eV from measured ones on average, but the eight deeper than 0.1 eV were 0.3 off and the worst 1.2. Any check of this hybrid's levels against measurement, here or in the notes, used r²SCAN's step from the supercell's highest filled level to the valence-band top. None was repeated with the hybrid's own step, which is used here. That step is calculated in our DFT code, and is taken to be the same in VASP."}, "notes": ["Charges from +1 to −1 were calculated, in a supercell of 60 atoms whose images lie 9.5 Å apart. There, at one mean-value k-point, away from Γ, VASP relaxed eleven defect structures with PBEsol, and then, with r²SCAN, the best at each charge that the defect held. A relaxation stops, often at its first step in the second functional, once it is predicted to gain under 4 meV more in the first or 8 meV in the second, and that gain is counted. One that runs out of steps may have up to 50 meV left. The size correction (after Kumagai and Oba) uses a static permittivity of 17 to 46 by axis.", "Only the nearest neighbours are listed, so longer bonds may be left out."], "caution": "Some of these results are doubtful; see the notes after them.", "values": {"host_band_gap_eV": 1.24, "stable_charges": [1, -1], "further_charges_may_be_stable": true, "transition_levels": [{"charges": "+1/-1", "above_valence_band_eV": 0.64, "below_conduction_band_eV": 0.6}]}, "structure": {"cell": {"a": 8.754, "b": 3.666, "c": 12.498}, "sites": [["Rh", "4c", 0.1637, 0.25, 0.048], ["Sb", "4c", 0.0108, 0.25, 0.6697], ["S", "4c", 0.1745, 0.25, 0.4948], ["S", "4c", 0.2989, 0.25, 0.2109], ["S", "4c", 0.4952, 0.25, 0.6014]], "relaxed_in": "r²SCAN", "starting_structure": "a calculated one from the Alexandria database"}, "ground_state": {"method": "r²SCAN", "program": "our DFT code", "energy_above_hull_meV_per_atom": 12, "magnetic_order": "none"}, "notes_on_the_results": {"notes": ["VASP then ran HSE06 on three of the defect's structures and on the perfect cell, with the atoms held. Those are the states that were stable in r²SCAN or might become so, and the hybrid hasn't tested any other charge. The valence-band top is the perfect cell's highest level, moved by HSE06's own step from its k-point to the true top, and the gap of 1.2 eV is HSE06's by our DFT code. These values leave out spin–orbit coupling, which hardly changes the ground state's gap. The step from the perfect cell's highest filled level to the valence-band top is 0.38 eV, by two HSE06 runs in our DFT code on r²SCAN's structures: the perfect supercell at its one k-point, and the crystal's own cell on a k-mesh. Having only one k-point shifts that level, usually downwards through the exact exchange, and counting the step from it cancels that error.", "As the Fermi level rises through the gap, the defect's charge goes from +1 to −1. (+1/−1) lies 0.64 eV above the valence-band top and 0.60 eV below the conduction-band bottom. It takes more than one electron at once, but there the charge 0 lies 0.05 eV higher, so near that a negative U isn't shown.", "Counting from the valence-band top, the study from r²SCAN's energies, in the same gap, has (+1/−1) at 0.67 eV.", "At a charge of +1, it has 4 S at 2.50 to 2.79 Å, where Sb had 4 S at 2.53 to 2.86 Å. At a charge of −1, it has 5 S at 2.61 to 3.13 Å, where Sb had 5 S at 2.53 to 3.20 Å.", "At a charge of +1, HSE06 leaves a force of 0.8 eV/Å, net of any in the perfect cell, on an atom, so that state might gain up to some tenths of an eV by relaxing.", "The remaining notes are on the crystal's structure and ground state.", "Without spin–orbit coupling, a narrow gap in r²SCAN of a compound of Sb, Te, Hg or Tl can be too wide as well as too narrow."]}, "run_times": {"this_property": ["Our DFT code, r²SCAN single point (20 atoms, 30 k-points): 11 s on 4 vCPUs (Intel Xeon).", "Our DFT code, HSE06 single point with band energies (20 atoms, 48 k-points, bands at 6 k-points): 90 s on 32 vCPUs (AMD EPYC).", "Our DFT code, HSE06 single point (20 atoms, 48 k-points): 70 s on 32 vCPUs (AMD EPYC).", "Our DFT code, r²SCAN single point with band energies (20 atoms, 48 k-points, bands at 4 k-points): 37 s on 4 vCPUs (Intel Xeon).", "Our DFT code, r²SCAN DFPT Γ-point phonons, permittivity and Born charges with their ground state (20 atoms, 60 k-points, further k-points of its own for the field's response): 1.9 min on 16 vCPUs (AMD EPYC).", "pydefect, finite-size charge corrections, 12 runs: 2 to 3 s each on 4 vCPUs, summing to 25 s.", "Our DFT code, HSE06 single point of the perfect supercell for the step to the valence-band top (60 atoms, 1 k-point): 20 s on 16 vCPUs (Intel Xeon).", "Our DFT code, HSE06 single point with band edges for the step to the valence-band top (20 atoms, 42 k-points): 36 s on 16 vCPUs (Intel Xeon).", "Its runs, timed or not, include those on the perfect crystal, and the semilocal search for the defect's structures."]}}